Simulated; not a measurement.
{"material": "amorphous Hf₀.₈Sr₀.₂O₁.₈ on 4H-SiC", "family": "amorphous insulators on GaN and silicon carbide", "design": {"channel": "4H-SiC", "host": "Hf", "guest": "Sr", "share": 0.2, "nitrogen": 0}, "what": "one periodic stack of amorphous Hf₀.₈Sr₀.₂O₁.₈ and 4H-SiC(0001), with two interfaces", "formula": "Hf28Sr7C120H24O75Si120", "method": "Quenched from the melt with the learned potential PET-MAD, and partly relaxed in r²SCAN with the channel's inner planes held. The barriers use this stack's line-up, HSE06 edges for the channel, and dielectric-dependent PBE0 edges for the vibrating glass. The channel is two mirrored halves, whose backs are capped with hydrogen and face each other across a gap.", "check_against_measurements": {"summary": "Barriers for holes were compared with 18 photoemission values from three groups, mostly of simple oxides on GaN. A change of insulator within one group's values was 0.63 eV off, against 1.03 eV for predicting no change, but among the metal oxides alone it was hardly better than predicting no change. Barriers for electrons failed the same check (1.6 eV off, no better than no change), and oxynitrides, the interface's own dipole and the other properties are unchecked.", "properties": {"barrier for holes": {"bar": "missed, with an error in a change of 0.63 eV, where 0.5 was allowed and predicting no change gives 1.03", "least_change_taken_as_resolved": "0.65 eV"}}, "failed": {"barrier for electrons": "an error in a change of 1.63 eV, against a bar of 0.50 and 1.60 for predicting no change"}}, "known_limit": "Against 12 measured cases on GaN and SiC, ten of this method's conduction edges were within about 0.8 eV, as often high as low. MgO's was about 3 eV too low, and that of an oxide of Al and Ti 1.5 eV too high. So a change in the barrier for electrons between insulators was no better than predicting none.", "caveats": ["By our own rule, a cell is partly crystallised if its cations' strongest Bragg peak is over half a perfect crystal's. Glassy ones have 0.15 to 0.4 of it, and some lie between.", "The hybrid's gaps of these glasses can miss those of real films by about 2 eV either way. Silica's is 9.9 eV against a measured 8.9 (Afanas'ev and Stesmans, 2000), and MgO's barriers on GaN are 2.3 eV for holes and 0.1 for electrons, against a measured 1.2 and 2.8 (Supardan and colleagues, 2019)."], "against_photoemission": "This very pair wasn't compared. In the check's HfO₂ on 4H-SiC, the insulator's conduction edge over the channel's valence edge is 0.23 eV above one group's measured value, and the barrier for holes is 0.57 eV above one group's measured value. This design may miss by another amount.", "quench_ps": 13.8, "partly_crystallised": false, "strongest_bragg_peak_of_the_cations": 0.277, "barriers_ev": {"electrons": 1.07, "holes": 2.131}, "r2scan_gap_at_one_k_point_ev": 2.604, "largest_force_left_ev_angstrom": 0.214, "structure_from_learned_potential": {"lattice_angstrom": [[9.228, 5.328, 0.0], [-9.228, 5.328, 0.0], [0.0, 0.0, 46.748]], "sites_fractional": [["Si", 0.9989, 0.5078, 0.588], ["Si", 0.1646, 0.84, 0.5855], ["Si", 0.9972, 0.0057, 0.5865], ["Si", 0.1639, 0.3396, 0.5879], ["Si", 0.3293, 0.6718, 0.5857], ["Si", 0.3253, 0.1715, 0.5889], ["Si", 0.496, 0.5026, 0.5866], ["Si", 0.6661, 0.8317, 0.5848], ["Si", 0.4989, 0.001, 0.5866], ["Si", 0.6648, 0.3359, 0.5854], ["Si", 0.8323, 0.6694, 0.5852], ["Si", 0.8282, 0.166, 0.588], ["C", 0.1637, 0.6712, 0.5725], ["C", 0.3333, 0.0066, 0.5739], ["C", 0.1626, 0.1721, 0.5734], ["C", 0.3304, 0.5035, 0.5734], ["C", 0.4988, 0.8347, 0.5725], ["C", 0.4953, 0.3351, 0.5737], ["C", 0.6639, 0.665, 0.5721], ["C", 0.8311, 0.003, 0.5727], ["C", 0.6651, 0.1684, 0.5731], ["C", 0.8327, 0.5032, 0.5726], ["C", 0.9971, 0.8385, 0.5727], ["C", 0.9959, 0.3365, 0.5749], ["Si", 0.1659, 0.6671, 0.5324], ["Si", 0.3337, 0.0017, 0.533], ["Si", 0.1661, 0.1678, 0.5329], ["Si", 0.3327, 0.5002, 0.5326], ["Si", 0.4996, 0.8335, 0.5323], ["Si", 0.4987, 0.3333, 0.5329], ["Si", 0.6659, 0.6658, 0.532], ["Si", 0.8333, 0.0011, 0.5324], ["Si", 0.6666, 0.1667, 0.5326], ["Si", 0.8337, 0.5006, 0.5324], ["Si", 0.9994, 0.8344, 0.5323], ["Si", 0.999, 0.3336, 0.5334], ["C", 0.1667, 0.5, 0.519], ["C", 0.3333, 0.8333, 0.519], ["C", 0.1667, 1.0, 0.519], ["C", 0.3333, 0.3333, 0.519], ["C", 0.5, 0.6667, 0.519], ["C", 0.5, 0.1667, 0.519], ["C", 0.6667, 0.5, 0.519], ["C", 0.8333, 0.8333, 0.519], ["C", 0.6667, 1.0, 0.519], ["C", 0.8333, 0.3333, 0.519], ["C", 0.0, 0.6667, 0.519], ["C", 0.0, 0.1667, 0.519], ["Si", 0.1667, 0.5, 0.4785], ["Si", 0.3333, 0.8333, 0.4785], ["Si", 0.1667, 1.0, 0.4785], ["Si", 0.3333, 0.3333, 0.4785], ["Si", 0.5, 0.6667, 0.4785], ["Si", 0.5, 0.1667, 0.4785], ["Si", 0.6667, 0.5, 0.4785], ["Si", 0.8333, 0.8333, 0.4785], ["Si", 0.6667, 1.0, 0.4785], ["Si", 0.8333, 0.3333, 0.4785], ["Si", 0.0, 0.6667, 0.4785], ["Si", 0.0, 0.1667, 0.4785], ["C", 0.1667, 0.6667, 0.465], ["C", 0.3333, 0.0, 0.465], ["C", 0.1667, 0.1667, 0.465], ["C", 0.3333, 0.5, 0.465], ["C", 0.5, 0.8333, 0.465], ["C", 0.5, 0.3333, 0.465], ["C", 0.6667, 0.6667, 0.465], ["C", 0.8333, 0.0, 0.465], ["C", 0.6667, 0.1667, 0.465], ["C", 0.8333, 0.5, 0.465], ["C", 0.0, 0.8333, 0.465], ["C", 0.0, 0.3333, 0.465], ["Si", 0.1667, 0.6667, 0.4246], ["Si", 0.3333, 0.0, 0.4246], ["Si", 0.1667, 0.1667, 0.4246], ["Si", 0.3333, 0.5, 0.4246], ["Si", 0.5, 0.8333, 0.4246], ["Si", 0.5, 0.3333, 0.4246], ["Si", 0.6667, 0.6667, 0.4246], ["Si", 0.8333, 0.0, 0.4246], ["Si", 0.6667, 0.1667, 0.4246], ["Si", 0.8333, 0.5, 0.4246], ["Si", 0.0, 0.8333, 0.4246], ["Si", 0.0, 0.3333, 0.4246], ["C", 1.0, 0.5, 0.4113], ["C", 0.1667, 0.8333, 0.4113], ["C", 0.0, 0.0, 0.4113], ["C", 0.1667, 0.3333, 0.4113], ["C", 0.3333, 0.6667, 0.4113], ["C", 0.3333, 0.1667, 0.4113], ["C", 0.5, 0.5, 0.4113], ["C", 0.6667, 0.8333, 0.4113], ["C", 0.5, 1.0, 0.4113], ["C", 0.6667, 0.3333, 0.4113], ["C", 0.8333, 0.6667, 0.4113], ["C", 0.8333, 0.1667, 0.4113], ["Si", 1.0, 0.5, 0.3708], ["Si", 0.1667, 0.8333, 0.3708], ["Si", 0.0, 0.0, 0.3708], ["Si", 0.1667, 0.3333, 0.3708], ["Si", 0.3333, 0.6667, 0.3708], ["Si", 0.3333, 0.1667, 0.3708], ["Si", 0.5, 0.5, 0.3708], ["Si", 0.6667, 0.8333, 0.3708], ["Si", 0.5, 1.0, 0.3708], ["Si", 0.6667, 0.3333, 0.3708], ["Si", 0.8333, 0.6667, 0.3708], ["Si", 0.8333, 0.1667, 0.3708], ["C", 0.1667, 0.6667, 0.3573], ["C", 0.3333, 0.0, 0.3573], ["C", 0.1667, 0.1667, 0.3573], ["C", 0.3333, 0.5, 0.3573], ["C", 0.5, 0.8333, 0.3573], ["C", 0.5, 0.3333, 0.3573], ["C", 0.6667, 0.6667, 0.3573], ["C", 0.8333, 0.0, 0.3573], ["C", 0.6667, 0.1667, 0.3573], ["C", 0.8333, 0.5, 0.3573], ["C", 0.0, 0.8333, 0.3573], ["C", 0.0, 0.3333, 0.3573], ["H", 0.1667, 0.6667, 0.3344], ["H", 0.3333, 0.0, 0.3344], ["H", 0.1667, 0.1667, 0.3344], ["H", 0.3333, 0.5, 0.3344], ["H", 0.5, 0.8333, 0.3344], ["H", 0.5, 0.3333, 0.3344], ["H", 0.6667, 0.6667, 0.3344], ["H", 0.8333, 0.0, 0.3344], ["H", 0.6667, 0.1667, 0.3344], ["H", 0.8333, 0.5, 0.3344], ["H", 0.0, 0.8333, 0.3344], ["H", 0.0, 0.3333, 0.3344], ["Si", 0.0018, 0.5079, 0.9998], ["Si", 0.1687, 0.8397, 0.9996], ["Si", 0.0064, 0.0073, 0.9999], ["Si", 0.1683, 0.3385, 0.0008], ["Si", 0.3382, 0.673, 0.0011], ["Si", 0.3391, 0.173, 0.0014], ["Si", 0.5007, 0.5062, 0.0017], ["Si", 0.6705, 0.8382, 0.001], ["Si", 0.5006, 0.9995, 0.9979], ["Si", 0.668, 0.3386, 0.9991], ["Si", 0.8342, 0.6705, 0.0004], ["Si", 0.8346, 0.1702, 0.9988], ["C", 0.1693, 0.6725, 0.0129], ["C", 0.3356, 0.0026, 0.0132], ["C", 0.1706, 0.1729, 0.0138], ["C", 0.333, 0.5038, 0.0141], ["C", 0.503, 0.8371, 0.0139], ["C", 0.5039, 0.3394, 0.014], ["C", 0.6697, 0.671, 0.0142], ["C", 0.8384, 0.0061, 0.013], ["C", 0.6674, 0.1698, 0.0117], ["C", 0.8351, 0.5038, 0.0132], ["C", 0.0016, 0.8377, 0.013], ["C", 0.0004, 0.3387, 0.0127], ["Si", 0.1671, 0.6679, 0.0538], ["Si", 0.3338, 1.0, 0.0536], ["Si", 0.1671, 0.1677, 0.0541], ["Si", 0.3331, 0.5005, 0.0543], ["Si", 0.5004, 0.8343, 0.054], ["Si", 0.501, 0.3342, 0.0541], ["Si", 0.6674, 0.6674, 0.0542], ["Si", 0.8343, 0.0013, 0.0537], ["Si", 0.6666, 0.167, 0.053], ["Si", 0.8334, 0.5002, 0.0538], ["Si", 0.0002, 0.8342, 0.0537], ["Si", 0.9996, 0.3341, 0.0536], ["C", 0.1667, 0.5, 0.0672], ["C", 0.3333, 0.8333, 0.0672], ["C", 0.1667, 1.0, 0.0672], ["C", 0.3333, 0.3333, 0.0672], ["C", 0.5, 0.6667, 0.0672], ["C", 0.5, 0.1667, 0.0672], ["C", 0.6667, 0.5, 0.0672], ["C", 0.8333, 0.8333, 0.0672], ["C", 0.6667, 1.0, 0.0672], ["C", 0.8333, 0.3333, 0.0672], ["C", 0.0, 0.6667, 0.0672], ["C", 0.0, 0.1667, 0.0672], ["Si", 0.1667, 0.5, 0.1077], ["Si", 0.3333, 0.8333, 0.1077], ["Si", 0.1667, 1.0, 0.1077], ["Si", 0.3333, 0.3333, 0.1077], ["Si", 0.5, 0.6667, 0.1077], ["Si", 0.5, 0.1667, 0.1077], ["Si", 0.6667, 0.5, 0.1077], ["Si", 0.8333, 0.8333, 0.1077], ["Si", 0.6667, 1.0, 0.1077], ["Si", 0.8333, 0.3333, 0.1077], ["Si", 0.0, 0.6667, 0.1077], ["Si", 0.0, 0.1667, 0.1077], ["C", 0.1667, 0.6667, 0.1212], ["C", 0.3333, 0.0, 0.1212], ["C", 0.1667, 0.1667, 0.1212], ["C", 0.3333, 0.5, 0.1212], ["C", 0.5, 0.8333, 0.1212], ["C", 0.5, 0.3333, 0.1212], ["C", 0.6667, 0.6667, 0.1212], ["C", 0.8333, 0.0, 0.1212], ["C", 0.6667, 0.1667, 0.1212], ["C", 0.8333, 0.5, 0.1212], ["C", 0.0, 0.8333, 0.1212], ["C", 0.0, 0.3333, 0.1212], ["Si", 0.1667, 0.6667, 0.1616], ["Si", 0.3333, 0.0, 0.1616], ["Si", 0.1667, 0.1667, 0.1616], ["Si", 0.3333, 0.5, 0.1616], ["Si", 0.5, 0.8333, 0.1616], ["Si", 0.5, 0.3333, 0.1616], ["Si", 0.6667, 0.6667, 0.1616], ["Si", 0.8333, 0.0, 0.1616], ["Si", 0.6667, 0.1667, 0.1616], ["Si", 0.8333, 0.5, 0.1616], ["Si", 0.0, 0.8333, 0.1616], ["Si", 0.0, 0.3333, 0.1616], ["C", 1.0, 0.5, 0.1749], ["C", 0.1667, 0.8333, 0.1749], ["C", 0.0, 0.0, 0.1749], ["C", 0.1667, 0.3333, 0.1749], ["C", 0.3333, 0.6667, 0.1749], ["C", 0.3333, 0.1667, 0.1749], ["C", 0.5, 0.5, 0.1749], ["C", 0.6667, 0.8333, 0.1749], ["C", 0.5, 1.0, 0.1749], ["C", 0.6667, 0.3333, 0.1749], ["C", 0.8333, 0.6667, 0.1749], ["C", 0.8333, 0.1667, 0.1749], ["Si", 1.0, 0.5, 0.2154], ["Si", 0.1667, 0.8333, 0.2154], ["Si", 0.0, 0.0, 0.2154], ["Si", 0.1667, 0.3333, 0.2154], ["Si", 0.3333, 0.6667, 0.2154], ["Si", 0.3333, 0.1667, 0.2154], ["Si", 0.5, 0.5, 0.2154], ["Si", 0.6667, 0.8333, 0.2154], ["Si", 0.5, 1.0, 0.2154], ["Si", 0.6667, 0.3333, 0.2154], ["Si", 0.8333, 0.6667, 0.2154], ["Si", 0.8333, 0.1667, 0.2154], ["C", 0.1667, 0.6667, 0.2289], ["C", 0.3333, 0.0, 0.2289], ["C", 0.1667, 0.1667, 0.2289], ["C", 0.3333, 0.5, 0.2289], ["C", 0.5, 0.8333, 0.2289], ["C", 0.5, 0.3333, 0.2289], ["C", 0.6667, 0.6667, 0.2289], ["C", 0.8333, 0.0, 0.2289], ["C", 0.6667, 0.1667, 0.2289], ["C", 0.8333, 0.5, 0.2289], ["C", 0.0, 0.8333, 0.2289], ["C", 0.0, 0.3333, 0.2289], ["H", 0.1667, 0.6667, 0.2518], ["H", 0.3333, 0.0, 0.2518], ["H", 0.1667, 0.1667, 0.2518], ["H", 0.3333, 0.5, 0.2518], ["H", 0.5, 0.8333, 0.2518], ["H", 0.5, 0.3333, 0.2518], ["H", 0.6667, 0.6667, 0.2518], ["H", 0.8333, 0.0, 0.2518], ["H", 0.6667, 0.1667, 0.2518], ["H", 0.8333, 0.5, 0.2518], ["H", 0.0, 0.8333, 0.2518], ["H", 0.0, 0.3333, 0.2518], ["O", 0.7219, 0.9028, 0.7803], ["O", 0.3521, 0.821, 0.8569], ["O", 0.7866, 0.5812, 0.8448], ["Hf", 0.9422, 0.3969, 0.7847], ["Sr", 0.5162, 0.7719, 0.8183], ["Hf", 0.9134, 0.8428, 0.6523], ["O", 0.2712, 0.1567, 0.8641], ["O", 0.7033, 0.9505, 0.7236], ["Hf", 0.9776, 0.7027, 0.8287], ["Hf", 0.3454, 0.0058, 0.8646], ["Sr", 0.8707, 0.3421, 0.6606], ["O", 0.0117, 0.1425, 0.8571], ["O", 0.3404, 0.6691, 0.9654], ["O", 0.0118, 0.5994, 0.7977], ["O", 0.4942, 0.5075, 0.6226], ["O", 0.5867, 0.7508, 0.8665], ["O", 0.0518, 0.8745, 0.9143], ["O", 0.0033, 0.5253, 0.6229], ["O", 0.8552, 0.8481, 0.8668], ["Hf", 0.2923, 0.6371, 0.7476], ["Hf", 0.2433, 0.6366, 0.8779], ["O", 0.7839, 0.1962, 0.8732], ["O", 0.6693, 0.3442, 0.6202], ["Hf", 0.7584, 0.7455, 0.7731], ["Hf", 0.5995, 0.9884, 0.7609], ["Hf", 0.1378, 0.197, 0.6556], ["O", 0.511, 0.9946, 0.6214], ["O", 0.5005, 0.5176, 0.9671], ["O", 0.0034, 0.221, 0.6851], ["O", 0.8452, 0.1709, 0.9633], ["O", 0.1347, 0.6509, 0.9137], ["O", 0.3154, 0.364, 0.6706], ["Hf", 0.3395, 0.3418, 0.885], ["Hf", 0.5283, 0.7672, 0.9352], ["Hf", 0.1709, 0.5129, 0.9399], ["O", 0.814, 0.1485, 0.6236], ["O", 0.9265, 0.8146, 0.8009], ["O", 0.9889, 0.717, 0.6709], ["Hf", 0.3415, 0.5474, 0.6517], ["Hf", 0.6303, 0.4963, 0.9396], ["O", 0.0296, 0.0269, 0.9647], ["O", 0.8322, 0.6609, 0.9649], ["O", 0.7251, 0.0014, 0.8339], ["O", 0.1573, 0.8439, 0.6201], ["O", 0.7746, 0.7237, 0.7312], ["Sr", 0.4485, 0.1361, 0.6572], ["O", 0.7409, 0.3389, 0.8006], ["O", 0.4839, 0.3528, 0.914], ["O", 0.5621, 0.0483, 0.7978], ["Hf", 0.6606, 0.7635, 0.7018], ["O", 0.0144, 0.5305, 0.9639], ["O", 0.8053, 0.5719, 0.91], ["O", 0.1317, 0.4559, 0.7646], ["O", 0.8912, 0.0249, 0.9072], ["Sr", 0.086, 0.867, 0.7161], ["O", 0.597, 0.0422, 0.6778], ["Hf", 0.4291, 0.8673, 0.6997], ["O", 0.4564, 0.6854, 0.7203], ["O", 0.3447, 0.5966, 0.913], ["O", 0.8015, 0.9309, 0.6734], ["O", 0.3449, 0.1731, 0.9667], ["Sr", 0.6267, 0.1581, 0.927], ["O", 0.4789, 0.0067, 0.7316], ["O", 0.5933, 0.9294, 0.9083], ["Hf", 0.6929, 0.1728, 0.828], ["O", 0.6757, 0.8248, 0.6193], ["O", 0.3062, 0.1782, 0.6233], ["O", 0.5232, 0.1647, 0.848], ["Hf", 0.9835, 0.6858, 0.9336], ["Sr", 0.9534, 0.0708, 0.8023], ["O", 0.9419, 0.2918, 0.8203], ["O", 0.1864, 0.5614, 0.6709], ["O", 0.0897, 0.0074, 0.6739], ["O", 0.3617, 0.0276, 0.9069], ["Hf", 0.9089, 0.1178, 0.723], ["O", 0.5026, 0.7558, 0.6687], ["O", 0.2292, 0.4402, 0.8671], ["O", 0.0094, 0.0416, 0.7431], ["O", 0.8442, 0.2023, 0.7565], ["O", 0.051, 0.5404, 0.859], ["O", 0.1565, 0.8444, 0.9638], ["O", 0.5886, 0.5999, 0.7918], ["O", 0.4958, 0.9851, 0.9636], ["Hf", 0.6904, 0.6411, 0.8763], ["O", 0.2288, 0.7444, 0.7254], ["O", 0.9956, 0.0107, 0.622], ["O", 0.3165, 0.6703, 0.6207], ["O", 0.7175, 0.6688, 0.6712], ["Hf", 0.0512, 0.0056, 0.8796], ["O", 0.1588, 0.3443, 0.9649], ["Sr", 0.5637, 0.3976, 0.8171], ["Hf", 0.9952, 0.1614, 0.9378], ["Hf", 0.2315, 0.0306, 0.9375], ["O", 0.291, 0.8804, 0.6744], ["O", 0.124, 0.883, 0.8537], ["Hf", 0.9969, 0.3238, 0.8641], ["O", 0.0416, 0.3433, 0.9128], ["O", 0.1747, 0.1642, 0.9146], ["O", 0.8294, 0.6697, 0.6208], ["O", 0.6308, 0.669, 0.9181], ["O", 0.506, 0.4679, 0.8612], ["O", 0.6571, 0.3717, 0.6739], ["O", 0.4234, 0.7866, 0.7733], ["Hf", 0.6578, 0.9636, 0.6458], ["Hf", 0.6597, 0.4993, 0.6456], ["O", 0.1687, 0.3524, 0.6235], ["Hf", 0.1455, 0.7067, 0.6502], ["Hf", 0.7363, 0.9613, 0.8753], ["O", 0.6699, 0.8385, 0.9665], ["O", 0.6669, 0.353, 0.9639]]}, "structure_after_r2scan": {"lattice_angstrom": [[9.228, 5.328, 0.0], [-9.228, 5.328, 0.0], [0.0, 0.0, 46.748]], "sites_fractional": [["Si", 0.0004, 0.5042, 0.5874], ["Si", 0.1652, 0.8354, 0.5857], ["Si", 0.9975, 0.0001, 0.5863], ["Si", 0.1652, 0.335, 0.5873], ["Si", 0.3313, 0.6678, 0.5859], ["Si", 0.3277, 0.1667, 0.5881], ["Si", 0.4975, 0.4994, 0.586], ["Si", 0.6655, 0.8275, 0.5847], ["Si", 0.5026, 0.9969, 0.587], ["Si", 0.666, 0.3316, 0.5846], ["Si", 0.8333, 0.6653, 0.5848], ["Si", 0.8308, 0.1634, 0.5874], ["C", 0.1659, 0.6684, 0.5726], ["C", 0.3353, 0.002, 0.5743], ["C", 0.1636, 0.1674, 0.5733], ["C", 0.3316, 0.5002, 0.5733], ["C", 0.4993, 0.8309, 0.5725], ["C", 0.4966, 0.3318, 0.5733], ["C", 0.6653, 0.6624, 0.572], ["C", 0.8316, 0.9989, 0.5728], ["C", 0.6665, 0.1647, 0.5729], ["C", 0.8337, 0.4996, 0.5723], ["C", 0.9985, 0.8345, 0.5726], ["C", 0.9977, 0.3336, 0.5746], ["Si", 0.1664, 0.6668, 0.5324], ["Si", 0.3342, 0.0008, 0.5331], ["Si", 0.166, 0.1668, 0.5328], ["Si", 0.3329, 0.4998, 0.5326], ["Si", 0.4996, 0.8329, 0.5323], ["Si", 0.4988, 0.3328, 0.5327], ["Si", 0.6662, 0.6654, 0.532], ["Si", 0.8333, 0.0002, 0.5325], ["Si", 0.6667, 0.1659, 0.5325], ["Si", 0.8338, 0.5, 0.5322], ["Si", 0.9996, 0.8337, 0.5323], ["Si", 0.9992, 0.3331, 0.5332], ["C", 0.1667, 0.5, 0.519], ["C", 0.3333, 0.8333, 0.519], ["C", 0.1667, 1.0, 0.519], ["C", 0.3333, 0.3333, 0.519], ["C", 0.5, 0.6667, 0.519], ["C", 0.5, 0.1667, 0.519], ["C", 0.6667, 0.5, 0.519], ["C", 0.8333, 0.8333, 0.519], ["C", 0.6667, 1.0, 0.519], ["C", 0.8333, 0.3333, 0.519], ["C", 0.0, 0.6667, 0.519], ["C", 0.0, 0.1667, 0.519], ["Si", 0.1667, 0.5, 0.4785], ["Si", 0.3333, 0.8333, 0.4785], ["Si", 0.1667, 1.0, 0.4785], ["Si", 0.3333, 0.3333, 0.4785], ["Si", 0.5, 0.6667, 0.4785], ["Si", 0.5, 0.1667, 0.4785], ["Si", 0.6667, 0.5, 0.4785], ["Si", 0.8333, 0.8333, 0.4785], ["Si", 0.6667, 1.0, 0.4785], ["Si", 0.8333, 0.3333, 0.4785], ["Si", 0.0, 0.6667, 0.4785], ["Si", 0.0, 0.1667, 0.4785], ["C", 0.1667, 0.6667, 0.465], ["C", 0.3333, 0.0, 0.465], ["C", 0.1667, 0.1667, 0.465], ["C", 0.3333, 0.5, 0.465], ["C", 0.5, 0.8333, 0.465], ["C", 0.5, 0.3333, 0.465], ["C", 0.6667, 0.6667, 0.465], ["C", 0.8333, 0.0, 0.465], ["C", 0.6667, 0.1667, 0.465], ["C", 0.8333, 0.5, 0.465], ["C", 0.0, 0.8333, 0.465], ["C", 0.0, 0.3333, 0.465], ["Si", 0.1667, 0.6667, 0.4246], ["Si", 0.3333, 0.0, 0.4246], ["Si", 0.1667, 0.1667, 0.4246], ["Si", 0.3333, 0.5, 0.4246], ["Si", 0.5, 0.8333, 0.4246], ["Si", 0.5, 0.3333, 0.4246], ["Si", 0.6667, 0.6667, 0.4246], ["Si", 0.8333, 0.0, 0.4246], ["Si", 0.6667, 0.1667, 0.4246], ["Si", 0.8333, 0.5, 0.4246], ["Si", 0.0, 0.8333, 0.4246], ["Si", 0.0, 0.3333, 0.4246], ["C", 1.0, 0.5, 0.4113], ["C", 0.1667, 0.8333, 0.4113], ["C", 0.0, 0.0, 0.4113], ["C", 0.1667, 0.3333, 0.4113], ["C", 0.3333, 0.6667, 0.4113], ["C", 0.3333, 0.1667, 0.4113], ["C", 0.5, 0.5, 0.4113], ["C", 0.6667, 0.8333, 0.4113], ["C", 0.5, 1.0, 0.4113], ["C", 0.6667, 0.3333, 0.4113], ["C", 0.8333, 0.6667, 0.4113], ["C", 0.8333, 0.1667, 0.4113], ["Si", 1.0, 0.5, 0.3708], ["Si", 0.1667, 0.8333, 0.3708], ["Si", 0.0, 0.0, 0.3708], ["Si", 0.1667, 0.3333, 0.3708], ["Si", 0.3333, 0.6667, 0.3708], ["Si", 0.3333, 0.1667, 0.3708], ["Si", 0.5, 0.5, 0.3708], ["Si", 0.6667, 0.8333, 0.3708], ["Si", 0.5, 1.0, 0.3708], ["Si", 0.6667, 0.3333, 0.3708], ["Si", 0.8333, 0.6667, 0.3708], ["Si", 0.8333, 0.1667, 0.3708], ["C", 0.1667, 0.6667, 0.3573], ["C", 0.3333, 0.0, 0.3573], ["C", 0.1667, 0.1667, 0.3573], ["C", 0.3333, 0.5, 0.3573], ["C", 0.5, 0.8333, 0.3573], ["C", 0.5, 0.3333, 0.3573], ["C", 0.6667, 0.6667, 0.3573], ["C", 0.8333, 0.0, 0.3573], ["C", 0.6667, 0.1667, 0.3573], ["C", 0.8333, 0.5, 0.3573], ["C", 0.0, 0.8333, 0.3573], ["C", 0.0, 0.3333, 0.3573], ["H", 0.1667, 0.6667, 0.3344], ["H", 0.3333, 0.0, 0.3344], ["H", 0.1667, 0.1667, 0.3344], ["H", 0.3333, 0.5, 0.3344], ["H", 0.5, 0.8333, 0.3344], ["H", 0.5, 0.3333, 0.3344], ["H", 0.6667, 0.6667, 0.3344], ["H", 0.8333, 0.0, 0.3344], ["H", 0.6667, 0.1667, 0.3344], ["H", 0.8333, 0.5, 0.3344], ["H", 0.0, 0.8333, 0.3344], ["H", 0.0, 0.3333, 0.3344], ["Si", 0.0018, 0.5016, 1.0], ["Si", 0.1667, 0.8325, 0.001], ["Si", 0.0029, 0.9989, 0.0009], ["Si", 0.1673, 0.3316, 0.001], ["Si", 0.3365, 0.6672, 0.0001], ["Si", 0.3341, 0.1689, 0.001], ["Si", 0.5019, 0.5029, 0.0005], ["Si", 0.6683, 0.8354, 0.0005], ["Si", 0.493, 0.9996, 0.9976], ["Si", 0.6686, 0.3316, 0.9994], ["Si", 0.8341, 0.6652, 0.0001], ["Si", 0.8363, 0.1637, 0.9977], ["C", 0.1689, 0.6666, 0.0132], ["C", 0.3316, 0.0001, 0.0138], ["C", 0.1675, 0.1674, 0.0143], ["C", 0.3338, 0.4996, 0.0134], ["C", 0.4997, 0.8357, 0.0127], ["C", 0.5031, 0.3353, 0.0131], ["C", 0.669, 0.6681, 0.0135], ["C", 0.8358, 0.0004, 0.0133], ["C", 0.667, 0.1633, 0.0112], ["C", 0.8346, 0.4987, 0.0132], ["C", 0.9998, 0.831, 0.0136], ["C", 0.9997, 0.3333, 0.0125], ["Si", 0.1672, 0.6666, 0.0539], ["Si", 0.3332, 0.9998, 0.0539], ["Si", 0.1668, 0.1669, 0.0542], ["Si", 0.3334, 0.4998, 0.0539], ["Si", 0.4996, 0.8342, 0.0534], ["Si", 0.5007, 0.3338, 0.0537], ["Si", 0.6674, 0.6669, 0.0539], ["Si", 0.8337, 0.0003, 0.0537], ["Si", 0.6666, 0.1654, 0.0528], ["Si", 0.8335, 0.4995, 0.0537], ["Si", 0.9996, 0.8327, 0.054], ["Si", 0.9993, 0.333, 0.0535], ["C", 0.1667, 0.5, 0.0672], ["C", 0.3333, 0.8333, 0.0672], ["C", 0.1667, 1.0, 0.0672], ["C", 0.3333, 0.3333, 0.0672], ["C", 0.5, 0.6667, 0.0672], ["C", 0.5, 0.1667, 0.0672], ["C", 0.6667, 0.5, 0.0672], ["C", 0.8333, 0.8333, 0.0672], ["C", 0.6667, 1.0, 0.0672], ["C", 0.8333, 0.3333, 0.0672], ["C", 0.0, 0.6667, 0.0672], ["C", 0.0, 0.1667, 0.0672], ["Si", 0.1667, 0.5, 0.1077], ["Si", 0.3333, 0.8333, 0.1077], ["Si", 0.1667, 1.0, 0.1077], ["Si", 0.3333, 0.3333, 0.1077], ["Si", 0.5, 0.6667, 0.1077], ["Si", 0.5, 0.1667, 0.1077], ["Si", 0.6667, 0.5, 0.1077], ["Si", 0.8333, 0.8333, 0.1077], ["Si", 0.6667, 1.0, 0.1077], ["Si", 0.8333, 0.3333, 0.1077], ["Si", 0.0, 0.6667, 0.1077], ["Si", 0.0, 0.1667, 0.1077], ["C", 0.1667, 0.6667, 0.1212], ["C", 0.3333, 0.0, 0.1212], ["C", 0.1667, 0.1667, 0.1212], ["C", 0.3333, 0.5, 0.1212], ["C", 0.5, 0.8333, 0.1212], ["C", 0.5, 0.3333, 0.1212], ["C", 0.6667, 0.6667, 0.1212], ["C", 0.8333, 0.0, 0.1212], ["C", 0.6667, 0.1667, 0.1212], ["C", 0.8333, 0.5, 0.1212], ["C", 0.0, 0.8333, 0.1212], ["C", 0.0, 0.3333, 0.1212], ["Si", 0.1667, 0.6667, 0.1616], ["Si", 0.3333, 0.0, 0.1616], ["Si", 0.1667, 0.1667, 0.1616], ["Si", 0.3333, 0.5, 0.1616], ["Si", 0.5, 0.8333, 0.1616], ["Si", 0.5, 0.3333, 0.1616], ["Si", 0.6667, 0.6667, 0.1616], ["Si", 0.8333, 0.0, 0.1616], ["Si", 0.6667, 0.1667, 0.1616], ["Si", 0.8333, 0.5, 0.1616], ["Si", 0.0, 0.8333, 0.1616], ["Si", 0.0, 0.3333, 0.1616], ["C", 1.0, 0.5, 0.1749], ["C", 0.1667, 0.8333, 0.1749], ["C", 0.0, 0.0, 0.1749], ["C", 0.1667, 0.3333, 0.1749], ["C", 0.3333, 0.6667, 0.1749], ["C", 0.3333, 0.1667, 0.1749], ["C", 0.5, 0.5, 0.1749], ["C", 0.6667, 0.8333, 0.1749], ["C", 0.5, 1.0, 0.1749], ["C", 0.6667, 0.3333, 0.1749], ["C", 0.8333, 0.6667, 0.1749], ["C", 0.8333, 0.1667, 0.1749], ["Si", 1.0, 0.5, 0.2154], ["Si", 0.1667, 0.8333, 0.2154], ["Si", 0.0, 0.0, 0.2154], ["Si", 0.1667, 0.3333, 0.2154], ["Si", 0.3333, 0.6667, 0.2154], ["Si", 0.3333, 0.1667, 0.2154], ["Si", 0.5, 0.5, 0.2154], ["Si", 0.6667, 0.8333, 0.2154], ["Si", 0.5, 1.0, 0.2154], ["Si", 0.6667, 0.3333, 0.2154], ["Si", 0.8333, 0.6667, 0.2154], ["Si", 0.8333, 0.1667, 0.2154], ["C", 0.1667, 0.6667, 0.2289], ["C", 0.3333, 0.0, 0.2289], ["C", 0.1667, 0.1667, 0.2289], ["C", 0.3333, 0.5, 0.2289], ["C", 0.5, 0.8333, 0.2289], ["C", 0.5, 0.3333, 0.2289], ["C", 0.6667, 0.6667, 0.2289], ["C", 0.8333, 0.0, 0.2289], ["C", 0.6667, 0.1667, 0.2289], ["C", 0.8333, 0.5, 0.2289], ["C", 0.0, 0.8333, 0.2289], ["C", 0.0, 0.3333, 0.2289], ["H", 0.1667, 0.6667, 0.2518], ["H", 0.3333, 0.0, 0.2518], ["H", 0.1667, 0.1667, 0.2518], ["H", 0.3333, 0.5, 0.2518], ["H", 0.5, 0.8333, 0.2518], ["H", 0.5, 0.3333, 0.2518], ["H", 0.6667, 0.6667, 0.2518], ["H", 0.8333, 0.0, 0.2518], ["H", 0.6667, 0.1667, 0.2518], ["H", 0.8333, 0.5, 0.2518], ["H", 0.0, 0.8333, 0.2518], ["H", 0.0, 0.3333, 0.2518], ["O", 0.7503, 0.8734, 0.7795], ["O", 0.3621, 0.7834, 0.8566], ["O", 0.8003, 0.545, 0.8443], ["Hf", 0.9479, 0.3445, 0.7823], ["Sr", 0.5275, 0.7349, 0.8163], ["Hf", 0.9294, 0.8306, 0.6525], ["O", 0.2814, 0.1196, 0.8643], ["O", 0.6718, 0.8898, 0.7218], ["Hf", 0.9934, 0.656, 0.8288], ["Hf", 0.3572, 0.971, 0.8642], ["Sr", 0.8942, 0.3461, 0.6609], ["O", 0.0282, 0.1117, 0.8586], ["O", 0.3383, 0.6565, 0.9645], ["O", 0.0033, 0.5415, 0.7967], ["O", 0.4963, 0.5027, 0.622], ["O", 0.598, 0.7085, 0.8649], ["O", 0.0893, 0.8623, 0.916], ["O", 0.009, 0.5227, 0.6223], ["O", 0.8682, 0.8122, 0.8697], ["Hf", 0.3163, 0.5816, 0.7442], ["Hf", 0.247, 0.6019, 0.8775], ["O", 0.7918, 0.1581, 0.8728], ["O", 0.6692, 0.3355, 0.6194], ["Hf", 0.7773, 0.7098, 0.7734], ["Hf", 0.6212, 0.962, 0.7604], ["Hf", 0.1518, 0.1843, 0.6529], ["O", 0.5223, 0.9889, 0.6219], ["O", 0.5105, 0.5182, 0.9653], ["O", 0.0076, 0.2028, 0.6814], ["O", 0.8532, 0.1594, 0.9624], ["O", 0.1363, 0.6252, 0.9125], ["O", 0.328, 0.3527, 0.6687], ["Hf", 0.3465, 0.3064, 0.8847], ["Hf", 0.5304, 0.7228, 0.935], ["Hf", 0.1693, 0.4901, 0.9396], ["O", 0.8215, 0.1456, 0.6232], ["O", 0.9475, 0.774, 0.8006], ["O", 0.0047, 0.7042, 0.6709], ["Hf", 0.3468, 0.5354, 0.6522], ["Hf", 0.6392, 0.4754, 0.9399], ["O", 0.0171, 0.0044, 0.9663], ["O", 0.8366, 0.6512, 0.9647], ["O", 0.7418, 0.9582, 0.8353], ["O", 0.1555, 0.8354, 0.6205], ["O", 0.7843, 0.6848, 0.7317], ["Sr", 0.4595, 0.1277, 0.6568], ["O", 0.7408, 0.2769, 0.7979], ["O", 0.4958, 0.3316, 0.9141], ["O", 0.5662, 0.9809, 0.8], ["Hf", 0.6527, 0.7057, 0.704], ["O", 0.0172, 0.518, 0.9638], ["O", 0.8162, 0.5469, 0.9111], ["O", 0.143, 0.4177, 0.7641], ["O", 0.9018, 0.997, 0.9082], ["Sr", 0.117, 0.8557, 0.7137], ["O", 0.6195, 0.0416, 0.6785], ["Hf", 0.4553, 0.8653, 0.7006], ["O", 0.4614, 0.5658, 0.7205], ["O", 0.3438, 0.5615, 0.9133], ["O", 0.8144, 0.9192, 0.6755], ["O", 0.3319, 0.1694, 0.9664], ["Sr", 0.6571, 0.1349, 0.9257], ["O", 0.4881, 0.9879, 0.735], ["O", 0.595, 0.8876, 0.9085], ["Hf", 0.7004, 0.1241, 0.8274], ["O", 0.6685, 0.816, 0.6194], ["O", 0.3109, 0.1691, 0.6228], ["O", 0.5316, 0.1246, 0.8459], ["Hf", 0.9941, 0.6697, 0.9348], ["Sr", 0.9659, 0.0203, 0.808], ["O", 0.9517, 0.2479, 0.8193], ["O", 0.1785, 0.5357, 0.6684], ["O", 0.1098, 0.9968, 0.6718], ["O", 0.3936, 0.0081, 0.9054], ["Hf", 0.8955, 0.0638, 0.7137], ["O", 0.5039, 0.7333, 0.6726], ["O", 0.2385, 0.4076, 0.8666], ["O", 0.0088, 0.0004, 0.732], ["O", 0.8382, 0.1533, 0.7517], ["O", 0.0598, 0.5082, 0.8565], ["O", 0.1612, 0.8282, 0.9653], ["O", 0.6088, 0.5669, 0.7928], ["O", 0.4656, 0.0014, 0.9627], ["Hf", 0.6996, 0.6, 0.8754], ["O", 0.2699, 0.7032, 0.7215], ["O", 0.9951, 1.0, 0.622], ["O", 0.3236, 0.6663, 0.6212], ["O", 0.7333, 0.6585, 0.6701], ["Hf", 0.0669, 0.9729, 0.8816], ["O", 0.1605, 0.329, 0.9652], ["Sr", 0.5813, 0.3598, 0.816], ["Hf", 0.0118, 0.1385, 0.9378], ["Hf", 0.2799, 0.0098, 0.9396], ["O", 0.3101, 0.8727, 0.6752], ["O", 0.1341, 0.846, 0.8538], ["Hf", 0.0053, 0.2867, 0.8637], ["O", 0.0464, 0.3203, 0.9118], ["O", 0.1905, 0.1407, 0.9151], ["O", 0.8319, 0.6626, 0.6204], ["O", 0.6441, 0.6448, 0.9167], ["O", 0.5158, 0.4244, 0.8604], ["O", 0.6602, 0.3638, 0.6734], ["O", 0.4545, 0.7397, 0.7676], ["Hf", 0.6794, 0.9649, 0.6459], ["Hf", 0.66, 0.4869, 0.6445], ["O", 0.1712, 0.3422, 0.6228], ["Hf", 0.164, 0.701, 0.6493], ["Hf", 0.7435, 0.9168, 0.8767], ["O", 0.6625, 0.8359, 0.966], ["O", 0.6725, 0.3365, 0.9641]]}, "definitions": "The barrier for holes is the channel's valence edge less the insulator's, and that for electrons is the insulator's conduction edge less the channel's. By our own rule, the glass's valence edge passes over one filled level for every 20 anions, which in oxides usually puts it 0.2 to 0.7 eV under the highest, and with nitrogen can put it further. Its conduction edge passes over up to as many empty levels that are spread over fewer than ten atoms.", "run_times": ["r²SCAN and HSE06 on the channel's crystal (8 atoms): 8 s on 16 vCPUs (Intel Xeon).", "melt, quench and vibrations of the glass with PET-MAD, 6 runs (98 atoms): 1,876 to 2,606 s each on 4 vCPUs (AMD EPYC).", "r²SCAN relaxation of the glass in the DFT code, 6 runs (98 atoms): 123 to 429 s each on 16 vCPUs (AMD EPYC, Intel Xeon).", "levels of the glass in the DFT code, once with HSE06 and twice with dielectric-dependent PBE0, 6 runs (98 atoms): 647 to 1,351 s each on 16 vCPUs (AMD EPYC, Intel Xeon).", "melt and quench of the insulator on the channel with PET-MAD, 10 runs (278 atoms): 771 to 1,670 s each on 16 vCPUs (AMD EPYC, Intel Xeon).", "r²SCAN relaxation of the stack in the DFT code, 10 runs (374 atoms): 268 to 513 s each on 16 vCPUs (AMD EPYC, Intel Xeon)."]}